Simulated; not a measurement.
{"formula": "Y2CoPt3Si4", "space_group": "P-4m2", "property": "magnetocrystalline anisotropy and orbital moments", "method": {"name": "r²SCAN with spin–orbit coupling, in the projected form, by second variation, summed by tetrahedra", "program": "dft", "known_error": "On 20 ferromagnetic metals in our tests, given their measured structures and orders, it had the measured easy direction for 16 and the anisotropy constant within a factor of two for 10, but another order can reverse its sign. r²SCAN has no unique form for spins that can tilt. On 60 random magnets with small cells, in the DFT code but with smearing, older PAW data and coarser k-meshes, the spin–orbit part in its multicollinear form, which we trust less, differed from the projected form's by a median of 21%, and had the other sign for 6. In the projected form, second variation came within 10% of self-consistent runs for 56 of the 58 of those that had both."}, "notes": ["In the calculated order, spins are opposed in all of the Co–Co pairs at 4.10 Å and in none at 5.80 Å. The real crystal's pattern can be another.", "With so heavy an element, second variation can be a third off a self-consistent result.", "The anisotropy is for 0 K, and includes the dipolar energy. We haven't tested the orbital moments against measurements.", "The remaining notes are on the crystal's structure and ground state.", "r²SCAN can give a metal moments that are too large, or that the real one lacks, and can choose the wrong order."], "values": {"anisotropy_constant_MJ_per_m3": 1.02, "anisotropy_energy_meV_per_magnetic_atom": 1.1, "easy_axis": "c", "direction_is_clear_of_the_k_point_error": true, "orbital_moments_μB": {"spins along c": {"Co": 0.037}, "spins along a": {"Co": 0.048}}}, "structure": {"cell": {"a": 4.1, "c": 9.901}, "sites": [["Y", "2g", 0, 0.5, 0.2455], ["Co", "1a", 0, 0, 0], ["Pt", "1b", 0.5, 0.5, 0], ["Pt", "2g", 0, 0.5, 0.6288], ["Si", "1c", 0.5, 0.5, 0.5], ["Si", "1d", 0, 0, 0.5], ["Si", "2g", 0, 0.5, 0.8731]], "relaxed_in": "r²SCAN", "starting_structure": "a calculated one from the Alexandria database"}, "ground_state": {"method": "r²SCAN", "program": "dft", "energy_above_hull_meV_per_atom": 0, "magnetic_order": "antiferromagnetic"}, "notes_on_the_results": {"notes": ["Spin–orbit coupling is added to the collinear state by second variation. In r²SCAN the spin moments within atomic spheres are Co ±1.29 μB.", "The easy axis is c. Spins at right angles to it, along a, cost 1.06 meV per magnetic atom more, so K = 1.02 MJ/m³, to within about 0.09 from the k-points and how they are summed.", "In meV per magnetic atom, the energy along a less that along c is made of +0.87 from spin–orbit coupling in second variation with smearing, +0.19 from removing the smearing and +0.00 from the dipolar fields between the atoms (without a sample's shape). Half the change in each element's spin–orbit energy is Y −0.01, Co −0.13, Pt +1.19, Si −0.01. That splits what two elements cause together equally between them, and would add up to the first part if second order were exact.", "Orbital moments are means over a site's atoms, projected on orthogonalised (Löwdin) atomic orbitals, in second variation, and positive where parallel to the atom's spin.", "The dipolar part is summed over the spin density of the run without spin–orbit coupling. It leaves out each atom's field on itself, taking an atom to be all the points that lie nearest to it.", "In its projected form, r²SCAN sees the spin density only along the direction that is being tested, so a tilt of the spins away from that direction has no exchange field.", "The finest k-mesh has 3,456 points. The directions' energies are summed on it by tetrahedra, which have no smearing but converge more slowly with the k-mesh. The density, the spin and orbital moments and the elements' shares have a Gaussian smearing of 0.1 eV. The PAW data and the cutoff, of 627 eV, are the defaults of the DFT code."]}, "run_times": {"this_property": ["r²SCAN single point (20 atoms, 128 k-points, spin-polarised): 54 s on 8 vCPUs (Intel Xeon).", "NumPy and SciPy, dipolar sum over the spin density: 15 s on 8 vCPUs (Intel Xeon).", "r²SCAN single point with force-theorem magnetic anisotropy, continued from the converged state, 3 runs (20 atoms, 128 k-points, spin-polarised): from 3.0 min to 21 min (3,456-point k-mesh for the non-self-consistent bands) on 8 vCPUs (Intel Xeon), summing to 32 min.", "Together these used 4.5 vCPU-hours."]}}